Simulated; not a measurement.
{"material": "Nb₃Ir on H-terminated diamond(110)", "family": "contacts to diamond", "design": {"semiconductor": "diamond", "face": "(110)", "contact": "Nb3Ir", "termination": "H"}, "name": "Nb₃Ir on H-terminated diamond(110)", "semiconductor": "diamond", "semiconductor_face": "(110)", "contact": "Nb3Ir", "contact_structure": "relaxed from COD 4124664", "contact_space_group": "Pm-3n", "spin": "none, so any magnetic order is left out", "terminating_element": "H", "segregated_element": null, "method": "Periodic cells of alternating semiconductor and contact, each with two interfaces and its own orientation of the contact, which takes the strain. The learned potential PET-MAD chose each cell's endings and arrangement. Our DFT code then relaxed all but the semiconductor's middle in r²SCAN (PAW, 480 eV). A barrier joins r²SCAN's Fermi level to the bulk's HSE06 band edges through the electrostatic potential in that middle, with spin–orbit coupling in the valence edge. It and the interface energy are means of the cell's two interfaces. The interface energy is against the bulk semiconductor and the strained contact, whose strain energy is the learned potential's, at the chemical potentials given, which are in the middle of any range that is left free, and against the pure element for any added atoms. That with no reservoir has each cell at the potentials that favour it least, of those that the two crystals allow. A relaxation has settled once its forces are under 0.12 eV/Å and the next step promises under 0.03 eV, or once they are under 0.35 eV/Å and two steps have gained under 0.03 eV.", "check_against_measurements": {"summary": "This method failed its comparison with measurements on such contacts. Against published hole barriers of 38 contacts on bare or terminated diamond, it was 0.62 eV off (root mean square), and 0.31 eV too high on average. The difference between two contacts or terminations was 0.66 eV off, which ties with the 0.67 eV of predicting none. Compounds and interface energies are unchecked. That comparison came before terminated faces were made to keep their order, and a rerun of most of those cases was no better. The calculated gap is 5.30 eV, against a measured 5.47 (as quoted by Baumann and Nemanich, Journal of Applied Physics 83, 2072, 1998). So these values are this method's, and aren't known to be a real contact's.", "properties": {}}, "notes": ["every interface is clean and at 0 K; the search lets the outer 3 to 4 Å of each crystal mix, which for a reactive metal can take up most or all of the contact, as that may be only 11 Å thick", "the search is short and can miss the lowest arrangement, and the barriers have no image lowering or band bending", "the k-mesh is shifted to leave out the zone's centre, so states at a band's very edge aren't sampled; a negative barrier means that the Fermi level lies in the band, and its size is rough", "VASP supplied the band edges' small steps from the k-mesh to the true extrema, and the spin–orbit shift", "each face has one terminating atom for each of its outer atoms, and the search favoured arrangements that keep that layer on it under the contact"], "caution": "Some of these results are doubtful; see the notes after them.", "electron_barrier_eV": 4.8, "hole_barrier_eV": 0.5, "hse06_band_gap_eV": 5.3, "interface_energy_J_per_m2": 1.83, "interface_energy_with_no_reservoir_J_per_m2": 2.04, "values_are": "means over the cells", "cells_without_a_result": 0, "barrier_standard_error_eV": 0.08, "barrier_standard_error_is": "from the 0.14 eV by which such a contact's cells usually scatter", "chemical_potentials_against_the_elements_eV": {"C": 0.0, "Nb": -0.33, "Ir": -0.98}, "cells": [{"contact_face": "(100)", "contact_strains_percent": [3.7, -2.2], "area_angstrom2": 53.8, "formula": "C192H24Ir14Nb40", "electron_barrier_eV": 4.77, "hole_barrier_eV": 0.53, "interface_energy_J_per_m2": 1.8, "k_mesh": [4, 4, 1], "largest_force_eV_per_angstrom": 0.258, "relaxation_settled": true, "thickest_mixed_layer_angstrom": 0.0, "contact_atoms": 54, "contact_atoms_over_3.6_angstrom_from_the_semiconductors": 52, "structure_from_the_learned_potential": {"lattice_angstrom": [[0.0, 7.121, 0.0], [-7.553, 0.0, 0.0], [-1.853, 1.134, 40.925]], "species": ["Nb", "Nb", "Nb", "Nb", "Ir", "Ir", "Nb", "Nb", "Ir", "Ir", "Nb", "Nb", "Nb", "Nb", "H", "H", "H", "H", "H", "H", "H", "H", "H", "H", "H", "H", "C", "C", "C", "C", "C", "C", "C", "C", "C", "C", "C", "C", "C", "C", "C", "C", "C", "C", "C", "C", "C", "C", "C", "C", "C", "C", "C", "C", "C", "C", "C", "C", "C", "C", "C", "C", "C", "C", "C", "C", "C", "C", "C", "C", "C", "C", "C", "C", "C", "C", "C", "C", "C", "C", "C", "C", "C", "C", "C", "C", "C", "C", "C", "C", "C", "C", "C", "C", "C", "C", "C", "C", "C", "C", "C", "C", "C", "C", "C", "C", "C", "C", "C", "C", "C", "C", "C", "C", "C", "C", "C", "C", "C", "C", "C", "C", "C", "C", "C", "C", "C", "C", "C", "C", "C", "C", "C", "C", "C", "C", "C", "C", "C", "C", "C", "C", "C", "C", "C", "C", "C", "C", "C", "C", "C", "C", "C", "C", "C", "C", "C", "C", "C", "C", "C", "C", "C", "C", "C", "C", "C", "C", "C", "C", "C", "C", "C", "C", "C", "C", "C", "C", "C", "C", "C", "C", "C", "C", "C", "C", "C", "C", "C", "C", "C", "C", "C", "C", "C", "C", "C", "C", "C", "C", "C", "C", "C", "C", "C", "C", "C", "C", "C", "C", "C", "C", "C", "C", "C", "C", "C", "C", "H", "H", "H", "H", "H", "H", "H", "H", "H", "H", "H", "H", "Nb", "Nb", "Nb", "Nb", "Ir", "Ir", "Nb", "Nb", "Ir", "Ir", "Nb", "Nb", "Nb", "Nb", "Nb", "Nb", "Ir", "Ir", "Nb", "Nb", "Nb", "Nb", "Nb", "Nb", "Ir", "Ir", "Nb", "Nb", "Nb", "Nb", "Nb", "Nb", "Ir", "Ir", "Nb", "Nb", "Nb", "Nb", "Nb", "Nb"], "cartesian_positions_angstrom": [[-0.644, 3.469, -15.377], [-6.283, 5.25, -15.372], [-2.51, 1.688, -15.372], [-4.415, 7.03, -15.373], [-3.469, 4.358, -15.353], [-7.244, 0.799, -15.354], [-1.572, 6.138, -13.888], [-5.349, 2.579, -13.885], [-7.239, 4.357, -13.075], [-3.467, 0.805, -13.062], [-4.364, 5.271, -12.901], [-0.611, 1.71, -12.903], [-6.325, 7.0, -12.911], [-2.542, 3.429, -12.898], [-3.776, 1.199, -10.35], [-1.248, 4.773, -10.34], [-1.265, 1.186, -10.34], [-3.788, 4.754, -10.337], [-7.534, 3.251, -10.328], [-2.527, 6.807, -10.337], [-2.524, 3.257, -10.337], [-5.04, 3.239, -10.334], [-7.552, 6.797, -10.334], [-6.289, 1.198, -10.326], [-6.309, 4.756, -10.328], [-5.032, 6.822, -10.312], [-3.777, 1.791, -9.42], [-2.524, 6.213, -9.416], [-1.254, 1.795, -9.413], [-1.264, 5.357, -9.411], [-7.546, 2.646, -9.408], [-5.035, 2.65, -9.411], [-2.517, 2.642, -9.409], [-3.784, 5.359, -9.404], [-7.557, 6.206, -9.404], [-6.289, 1.793, -9.398], [-6.301, 5.353, -9.406], [-5.044, 6.204, -9.398], [-2.521, -0.002, -8.181], [-1.258, 4.442, -8.183], [-1.259, 0.878, -8.183], [-3.779, 4.438, -8.182], [-3.777, 0.885, -8.182], [-2.518, 3.562, -8.183], [-7.552, -0.002, -8.178], [-5.04, 3.559, -8.178], [-0.001, 3.557, -8.178], [-5.034, -0.0, -8.176], [-6.294, 0.879, -8.175], [-6.298, 4.442, -8.177], [-2.516, 6.229, -6.919], [-3.774, 1.778, -6.922], [-1.257, 5.337, -6.923], [-2.516, 2.668, -6.921], [-5.034, 2.666, -6.918], [-1.259, 1.775, -6.924], [-3.774, 5.337, -6.924], [-5.032, 6.228, -6.917], [-6.293, 1.775, -6.918], [0.004, 6.226, -6.92], [0.0, 2.664, -6.918], [-6.29, 5.336, -6.919], [-1.257, 0.888, -5.662], [-3.775, 0.886, -5.665], [0.006, 3.557, -5.662], [-6.293, 0.889, -5.657], [-2.513, 3.562, -5.665], [-5.03, 3.558, -5.661], [-6.29, 4.448, -5.662], [-2.515, -0.002, -5.661], [-1.252, 4.45, -5.662], [0.002, -0.003, -5.664], [-5.035, -0.002, -5.661], [-3.773, 4.451, -5.663], [-7.552, 2.668, -4.404], [-1.259, 1.779, -4.404], [-2.516, 2.672, -4.407], [-5.03, 2.669, -4.401], [-6.29, 1.781, -4.402], [0.002, 6.231, -4.403], [-3.772, 1.776, -4.408], [-5.037, 6.232, -4.403], [-2.516, 6.23, -4.403], [-6.293, 5.337, -4.406], [-1.257, 5.338, -4.403], [-3.777, 5.34, -4.404], [0.0, 0.0, -3.147], [-1.259, 4.451, -3.147], [0.0, 3.561, -3.147], [-1.259, 0.89, -3.147], [-5.036, 0.0, -3.147], [-6.294, 4.451, -3.147], [-5.036, 3.561, -3.147], [-6.294, 0.89, -3.147], [-2.518, 0.0, -3.147], [-3.777, 4.451, -3.147], [-2.518, 3.561, -3.147], [-3.777, 0.89, -3.147], [-6.294, 1.78, -1.888], [0.0, 6.231, -1.888], [-6.294, 5.341, -1.888], [0.0, 2.67, -1.888], [-3.777, 1.78, -1.888], [-5.036, 6.231, -1.888], [-3.777, 5.341, -1.888], [-5.036, 2.67, -1.888], [-1.259, 1.78, -1.888], [-2.518, 6.231, -1.888], [-1.259, 5.341, -1.888], [-2.518, 2.67, -1.888], [-5.036, 3.561, -0.629], [-6.294, 0.89, -0.629], [-5.036, 0.0, -0.629], [-6.294, 4.451, -0.629], [-2.518, 3.561, -0.629], [-3.777, 0.89, -0.629], [-2.518, 0.0, -0.629], [-3.777, 4.451, -0.629], [0.0, 3.561, -0.629], [-1.259, 0.89, -0.629], [0.0, 0.0, -0.629], [-1.259, 4.451, -0.629], [-3.777, 5.341, 0.629], [-5.036, 2.67, 0.629], [-3.777, 1.78, 0.629], [-5.036, 6.231, 0.629], [-1.259, 5.341, 0.629], [-2.518, 2.67, 0.629], [-1.259, 1.78, 0.629], [-2.518, 6.231, 0.629], [-6.294, 5.341, 0.629], [-7.553, 2.67, 0.629], [-6.294, 1.78, 0.629], [-7.553, 6.231, 0.629], [-2.518, 0.0, 1.888], [-3.777, 4.451, 1.888], [-2.518, 3.561, 1.888], [-3.777, 0.89, 1.888], [0.0, 0.0, 1.888], [-1.259, 4.451, 1.888], [0.0, 3.561, 1.888], [-1.259, 0.89, 1.888], [-5.036, 0.0, 1.888], [-6.294, 4.451, 1.888], [-5.036, 3.561, 1.888], [-6.294, 0.89, 1.888], [-1.259, 1.78, 3.147], [-2.518, 6.231, 3.147], [-1.259, 5.341, 3.147], [-2.518, 2.67, 3.147], [-6.294, 1.78, 3.147], [-7.553, 6.231, 3.147], [-6.294, 5.341, 3.147], [-7.553, 2.67, 3.147], [-3.777, 1.78, 3.147], [-5.036, 6.231, 3.147], [-3.777, 5.341, 3.147], [-5.036, 2.67, 3.147], [0.0, 0.0, 4.402], [-5.035, -0.004, 4.406], [-5.034, 3.557, 4.405], [0.001, 3.557, 4.406], [-3.78, 0.892, 4.404], [-6.293, 4.449, 4.404], [-3.776, 4.45, 4.402], [-2.517, 3.559, 4.406], [-2.523, 0.0, 4.404], [-1.257, 4.45, 4.404], [-6.293, 0.89, 4.402], [-1.261, 0.888, 4.403], [0.001, 6.231, 5.658], [-0.0, 2.668, 5.663], [-5.036, 6.229, 5.664], [-3.773, 5.343, 5.659], [-6.294, 5.338, 5.664], [-5.034, 2.669, 5.664], [-3.774, 1.78, 5.662], [-6.294, 1.778, 5.662], [-2.514, 6.233, 5.662], [-1.258, 5.34, 5.661], [-1.258, 1.777, 5.662], [-2.515, 2.668, 5.665], [-6.293, 0.889, 6.918], [0.003, -0.005, 6.919], [-6.295, 4.445, 6.921], [-0.005, 3.557, 6.924], [-5.032, -0.001, 6.923], [-1.26, 4.454, 6.921], [-3.774, 0.891, 6.92], [-5.03, 3.563, 6.92], [-1.255, 0.886, 6.92], [-3.771, 4.453, 6.919], [-2.516, 7.12, 6.922], [-2.515, 3.562, 6.921], [-0.001, 6.22, 8.174], [-5.036, 2.665, 8.174], [-6.292, 1.78, 8.178], [-6.293, 5.343, 8.176], [-1.261, 1.783, 8.18], [-3.776, 1.783, 8.181], [0.001, 2.66, 8.178], [-1.261, 5.343, 8.183], [-2.518, 6.226, 8.182], [-5.034, 6.225, 8.182], [-3.777, 5.344, 8.182], [-2.517, 2.666, 8.182], [0.002, 0.016, 9.398], [-6.294, 0.872, 9.406], [-6.295, 4.426, 9.398], [-5.036, 0.023, 9.402], [-1.259, 0.862, 9.401], [-5.038, 3.573, 9.407], [-2.519, 0.016, 9.412], [-3.781, 4.427, 9.412], [0.001, 3.574, 9.408], [-2.52, 3.58, 9.413], [-3.776, 0.873, 9.411], [-1.258, 4.43, 9.415], [-0.006, 6.519, 10.313], [-6.283, 1.468, 10.33], [-6.291, 5.016, 10.328], [-5.041, 2.974, 10.332], [-7.539, 2.988, 10.332], [-3.772, 5.044, 10.336], [-5.035, 6.552, 10.334], [-2.51, 6.55, 10.337], [-2.515, 2.962, 10.34], [-3.786, 1.456, 10.341], [-1.253, 1.464, 10.337], [-1.257, 5.022, 10.346], [-4.384, 4.58, 12.881], [-2.462, 2.855, 12.884], [-0.637, 1.021, 12.884], [-6.226, 6.406, 12.893], [-1.516, 5.478, 13.036], [-5.299, 1.923, 13.051], [-7.19, 3.702, 13.867], [-3.416, 0.14, 13.872], [-5.317, 5.479, 15.333], [-1.539, 1.92, 15.336], [-0.586, 6.374, 15.35], [-2.491, 4.594, 15.353], [-6.271, 1.032, 15.353], [-4.357, 2.815, 15.355], [-7.203, 3.702, 16.548], [-3.428, 0.141, 16.548], [-5.318, 1.926, 17.891], [-1.54, 5.487, 17.89], [-4.381, 4.584, 17.89], [-0.605, 1.024, 17.888], [-6.255, 6.384, 17.889], [-2.478, 2.824, 17.892], [-7.206, 3.707, 19.143], [-3.43, 0.146, 19.143], [-5.317, 5.487, 20.45], [-1.54, 1.925, 20.45], [-2.478, 4.591, 20.452], [-6.254, 1.03, 20.452], [-4.377, 2.827, 20.453], [-0.6, 6.388, 20.453], [-7.205, 3.706, 21.766], [-3.428, 0.146, 21.766], [-5.318, 1.93, 23.006], [-1.54, 5.491, 23.006], [-4.382, 4.589, 23.015], [-0.605, 1.028, 23.017], [-6.254, 6.388, 23.016], [-2.478, 2.828, 23.014], [-7.208, 3.711, 24.358], [-3.429, 0.151, 24.358]]}, "structure_relaxed_in_r2scan": {"lattice_angstrom": [[0.0, 7.121, 0.0], [-7.553, 0.0, 0.0], [-1.868, 1.126, 41.163]], "species": ["Nb", "Nb", "Nb", "Nb", "Ir", "Ir", "Nb", "Nb", "Ir", "Ir", "Nb", "Nb", "Nb", "Nb", "H", "H", "H", "H", "H", "H", "H", "H", "H", "H", "H", "H", "C", "C", "C", "C", "C", "C", "C", "C", "C", "C", "C", "C", "C", "C", "C", "C", "C", "C", "C", "C", "C", "C", "C", "C", "C", "C", "C", "C", "C", "C", "C", "C", "C", "C", "C", "C", "C", "C", "C", "C", "C", "C", "C", "C", "C", "C", "C", "C", "C", "C", "C", "C", "C", "C", "C", "C", "C", "C", "C", "C", "C", "C", "C", "C", "C", "C", "C", "C", "C", "C", "C", "C", "C", "C", "C", "C", "C", "C", "C", "C", "C", "C", "C", "C", "C", "C", "C", "C", "C", "C", "C", "C", "C", "C", "C", "C", "C", "C", "C", "C", "C", "C", "C", "C", "C", "C", "C", "C", "C", "C", "C", "C", "C", "C", "C", "C", "C", "C", "C", "C", "C", "C", "C", "C", "C", "C", "C", "C", "C", "C", "C", "C", "C", "C", "C", "C", "C", "C", "C", "C", "C", "C", "C", "C", "C", "C", "C", "C", "C", "C", "C", "C", "C", "C", "C", "C", "C", "C", "C", "C", "C", "C", "C", "C", "C", "C", "C", "C", "C", "C", "C", "C", "C", "C", "C", "C", "C", "C", "C", "C", "C", "C", "C", "C", "C", "C", "C", "C", "C", "C", "C", "C", "H", "H", "H", "H", "H", "H", "H", "H", "H", "H", "H", "H", "Nb", "Nb", "Nb", "Nb", "Ir", "Ir", "Nb", "Nb", "Ir", "Ir", "Nb", "Nb", "Nb", "Nb", "Nb", "Nb", "Ir", "Ir", "Nb", "Nb", "Nb", "Nb", "Nb", "Nb", "Ir", "Ir", "Nb", "Nb", "Nb", "Nb", "Nb", "Nb", "Ir", "Ir", "Nb", "Nb", "Nb", "Nb", "Nb", "Nb"], "cartesian_positions_angstrom": [[-0.614, 3.459, -15.552], [-6.26, 5.253, -15.554], [-2.484, 1.694, -15.553], [-4.393, 7.022, -15.553], [-3.441, 4.364, -15.482], [-7.221, 0.802, -15.483], [-1.557, 6.14, -14.037], [-5.33, 2.578, -14.035], [-7.214, 4.355, -13.211], [-3.437, 0.789, -13.209], [-4.346, 5.309, -13.029], [-0.568, 1.753, -13.024], [-6.307, 6.96, -13.06], [-2.527, 3.398, -13.055], [-3.77, 1.218, -10.336], [-1.257, 4.791, -10.34], [-1.263, 1.202, -10.332], [-3.778, 4.778, -10.338], [-7.547, 3.256, -10.328], [-2.523, 6.809, -10.338], [-2.514, 3.246, -10.34], [-5.037, 3.234, -10.338], [-7.558, 6.795, -10.343], [-6.294, 1.224, -10.34], [-6.302, 4.777, -10.328], [-5.035, 6.818, -10.336], [-3.775, 1.798, -9.409], [-2.52, 6.224, -9.415], [-1.253, 1.806, -9.409], [-1.264, 5.366, -9.409], [-7.549, 2.66, -9.407], [-5.033, 2.656, -9.41], [-2.516, 2.648, -9.41], [-3.779, 5.374, -9.405], [-7.557, 6.214, -9.41], [-6.293, 1.804, -9.406], [-6.298, 5.363, -9.404], [-5.041, 6.219, -9.412], [-2.516, 0.008, -8.18], [-1.258, 4.452, -8.181], [-1.259, 0.892, -8.18], [-3.776, 4.448, -8.185], [-3.774, 0.892, -8.177], [-2.516, 3.568, -8.187], [-7.554, 0.008, -8.186], [-5.036, 3.569, -8.182], [0.0, 3.57, -8.179], [-5.031, 0.006, -8.182], [-6.291, 0.888, -8.182], [-6.294, 4.453, -8.177], [-2.51, 6.236, -6.919], [-3.778, 1.785, -6.917], [-1.252, 5.345, -6.919], [-2.518, 2.673, -6.924], [-5.038, 2.674, -6.922], [-1.258, 1.787, -6.919], [-3.767, 5.344, -6.922], [-5.024, 6.235, -6.92], [-6.296, 1.782, -6.92], [0.007, 6.236, -6.923], [0.001, 2.675, -6.921], [-6.285, 5.347, -6.919], [-1.254, 0.896, -5.661], [-3.774, 0.892, -5.66], [0.005, 3.564, -5.663], [-6.289, 0.889, -5.664], [-2.516, 3.563, -5.667], [-5.033, 3.564, -5.665], [-6.291, 4.456, -5.662], [-2.512, 0.006, -5.662], [-1.256, 4.452, -5.662], [0.002, 0.004, -5.665], [-5.03, -0.0, -5.661], [-3.773, 4.453, -5.664], [-7.546, 2.672, -4.406], [-1.254, 1.785, -4.402], [-2.512, 2.675, -4.407], [-5.031, 2.673, -4.407], [-6.288, 1.781, -4.406], [-0.001, 6.234, -4.407], [-3.77, 1.785, -4.403], [-5.036, 6.231, -4.403], [-2.52, 6.233, -4.406], [-6.296, 5.344, -4.402], [-1.26, 5.344, -4.405], [-3.778, 5.342, -4.404], [0.0, 0.0, -3.147], [-1.259, 4.451, -3.147], [0.0, 3.561, -3.147], [-1.259, 0.89, -3.147], [-5.036, 0.0, -3.147], [-6.294, 4.451, -3.147], [-5.036, 3.561, -3.147], [-6.294, 0.89, -3.147], [-2.518, 0.0, -3.147], [-3.777, 4.451, -3.147], [-2.518, 3.561, -3.147], [-3.777, 0.89, -3.147], [-6.294, 1.78, -1.888], [0.0, 6.231, -1.888], [-6.294, 5.341, -1.888], [0.0, 2.67, -1.888], [-3.777, 1.78, -1.888], [-5.036, 6.231, -1.888], [-3.777, 5.341, -1.888], [-5.036, 2.67, -1.888], [-1.259, 1.78, -1.888], [-2.518, 6.231, -1.888], [-1.259, 5.341, -1.888], [-2.518, 2.67, -1.888], [-5.036, 3.561, -0.629], [-6.294, 0.89, -0.629], [-5.036, 0.0, -0.629], [-6.294, 4.451, -0.629], [-2.518, 3.561, -0.629], [-3.777, 0.89, -0.629], [-2.518, 0.0, -0.629], [-3.777, 4.451, -0.629], [0.0, 3.561, -0.629], [-1.259, 0.89, -0.629], [0.0, 0.0, -0.629], [-1.259, 4.451, -0.629], [-3.777, 5.341, 0.629], [-5.036, 2.67, 0.629], [-3.777, 1.78, 0.629], [-5.036, 6.231, 0.629], [-1.259, 5.341, 0.629], [-2.518, 2.67, 0.629], [-1.259, 1.78, 0.629], [-2.518, 6.231, 0.629], [-6.294, 5.341, 0.629], [-7.553, 2.67, 0.629], [-6.294, 1.78, 0.629], [-7.553, 6.231, 0.629], [-2.518, 0.0, 1.888], [-3.777, 4.451, 1.888], [-2.518, 3.561, 1.888], [-3.777, 0.89, 1.888], [0.0, 0.0, 1.888], [-1.259, 4.451, 1.888], [0.0, 3.561, 1.888], [-1.259, 0.89, 1.888], [-5.036, 0.0, 1.888], [-6.294, 4.451, 1.888], [-5.036, 3.561, 1.888], [-6.294, 0.89, 1.888], [-1.259, 1.78, 3.147], [-2.518, 6.231, 3.147], [-1.259, 5.341, 3.147], [-2.518, 2.67, 3.147], [-6.294, 1.78, 3.147], [-7.553, 6.231, 3.147], [-6.294, 5.341, 3.147], [-7.553, 2.67, 3.147], [-3.777, 1.78, 3.147], [-5.036, 6.231, 3.147], [-3.777, 5.341, 3.147], [-5.036, 2.67, 3.147], [-0.001, 0.003, 4.4], [-5.036, 0.001, 4.402], [-5.036, 3.563, 4.404], [-0.001, 3.56, 4.406], [-3.777, 0.89, 4.405], [-6.296, 4.453, 4.407], [-3.775, 4.452, 4.406], [-2.518, 3.558, 4.406], [-2.518, -0.0, 4.405], [-1.26, 4.452, 4.406], [-6.294, 0.89, 4.404], [-1.26, 0.891, 4.405], [-0.002, 6.236, 5.657], [0.0, 2.669, 5.664], [-5.034, 6.233, 5.659], [-3.776, 5.342, 5.664], [-6.296, 5.346, 5.665], [-5.036, 2.673, 5.662], [-3.778, 1.781, 5.663], [-6.293, 1.78, 5.661], [-2.517, 6.232, 5.663], [-1.258, 5.343, 5.663], [-1.259, 1.78, 5.663], [-2.517, 2.669, 5.664], [-6.294, 0.891, 6.918], [-0.0, 0.003, 6.914], [-6.298, 4.454, 6.92], [-0.002, 3.562, 6.918], [-5.035, 0.002, 6.916], [-1.26, 4.452, 6.92], [-3.776, 0.892, 6.92], [-5.037, 3.567, 6.916], [-1.26, 0.89, 6.921], [-3.776, 4.452, 6.92], [-2.518, 7.122, 6.92], [-2.518, 3.564, 6.916], [-0.003, 6.231, 8.174], [-5.038, 2.673, 8.173], [-6.296, 1.789, 8.173], [-6.297, 5.35, 8.18], [-1.262, 1.788, 8.181], [-3.781, 1.788, 8.179], [-0.002, 2.67, 8.179], [-1.259, 5.346, 8.178], [-2.52, 6.225, 8.178], [-5.035, 6.23, 8.179], [-3.779, 5.344, 8.181], [-2.521, 2.669, 8.179], [-0.004, 0.023, 9.399], [-6.297, 0.877, 9.397], [-6.3, 4.434, 9.403], [-5.036, 0.026, 9.402], [-1.265, 0.87, 9.404], [-5.042, 3.582, 9.402], [-2.521, 0.018, 9.404], [-3.781, 4.432, 9.411], [-0.004, 3.582, 9.408], [-2.519, 3.588, 9.403], [-3.777, 0.876, 9.406], [-1.26, 4.44, 9.409], [-0.012, 6.544, 10.321], [-6.291, 1.465, 10.32], [-6.301, 5.009, 10.338], [-5.044, 2.991, 10.324], [-7.554, 3.008, 10.338], [-3.77, 5.039, 10.332], [-5.034, 6.566, 10.335], [-2.515, 6.555, 10.327], [-2.522, 2.991, 10.333], [-3.785, 1.451, 10.336], [-1.264, 1.466, 10.335], [-1.263, 5.02, 10.337], [-4.409, 4.525, 12.923], [-2.45, 2.881, 12.968], [-0.631, 0.97, 12.93], [-6.222, 6.44, 12.972], [-1.551, 5.494, 13.115], [-5.328, 1.931, 13.12], [-7.198, 3.712, 13.94], [-3.418, 0.148, 13.942], [-5.297, 5.489, 15.388], [-1.522, 1.927, 15.387], [-0.58, 6.386, 15.455], [-2.489, 4.593, 15.459], [-6.266, 1.033, 15.461], [-4.358, 2.828, 15.456], [-7.197, 3.71, 16.647], [-3.42, 0.151, 16.648], [-5.306, 1.925, 18.0], [-1.532, 5.486, 17.999], [-4.379, 4.584, 17.963], [-0.601, 1.025, 17.964], [-6.242, 6.388, 17.96], [-2.464, 2.829, 17.959], [-7.196, 3.705, 19.222], [-3.419, 0.145, 19.222], [-5.307, 5.486, 20.532], [-1.533, 1.925, 20.532], [-2.478, 4.583, 20.53], [-6.256, 1.024, 20.531], [-4.363, 2.827, 20.532], [-0.585, 6.387, 20.532], [-7.197, 3.705, 21.841], [-3.42, 0.144, 21.841], [-5.308, 1.924, 23.066], [-1.534, 5.486, 23.065], [-4.377, 4.582, 23.104], [-0.599, 1.022, 23.103], [-6.24, 6.386, 23.1], [-2.462, 2.826, 23.101], [-7.195, 3.704, 24.416], [-3.419, 0.142, 24.415]]}}, {"contact_face": "(100)", "contact_strains_percent": [3.7, -2.2], "area_angstrom2": 53.8, "formula": "C192H24Ir14Nb40", "electron_barrier_eV": 4.78, "hole_barrier_eV": 0.52, "interface_energy_J_per_m2": 1.89, "k_mesh": [6, 4, 1], "largest_force_eV_per_angstrom": 0.225, "relaxation_settled": true, "thickest_mixed_layer_angstrom": 0.0, "contact_atoms": 54, "contact_atoms_over_3.6_angstrom_from_the_semiconductors": 52, "structure_from_the_learned_potential": {"lattice_angstrom": [[5.035, 0.0, 0.0], [0.0, 10.682, 0.0], [1.033, -1.839, 40.859]], "species": ["Nb", "Nb", "Nb", "Nb", "Ir", "Ir", "Nb", "Nb", "Ir", "Ir", "Nb", "Nb", "Nb", "Nb", "H", "H", "H", "H", "H", "H", "H", "H", "H", "H", "H", "H", "C", "C", "C", "C", "C", "C", "C", "C", "C", "C", "C", "C", "C", "C", "C", "C", "C", "C", "C", "C", "C", "C", "C", "C", "C", "C", "C", "C", "C", "C", "C", "C", "C", "C", "C", "C", "C", "C", "C", "C", "C", "C", "C", "C", "C", "C", "C", "C", "C", "C", "C", "C", "C", "C", "C", "C", "C", "C", "C", "C", "C", "C", "C", "C", "C", "C", "C", "C", "C", "C", "C", "C", "C", "C", "C", "C", "C", "C", "C", "C", "C", "C", "C", "C", "C", "C", "C", "C", "C", "C", "C", "C", "C", "C", "C", "C", "C", "C", "C", "C", "C", "C", "C", "C", "C", "C", "C", "C", "C", "C", "C", "C", "C", "C", "C", "C", "C", "C", "C", "C", "C", "C", "C", "C", "C", "C", "C", "C", "C", "C", "C", "C", "C", "C", "C", "C", "C", "C", "C", "C", "C", "C", "C", "C", "C", "C", "C", "C", "C", "C", "C", "C", "C", "C", "C", "C", "C", "C", "C", "C", "C", "C", "C", "C", "C", "C", "C", "C", "C", "C", "C", "C", "C", "C", "C", "C", "C", "C", "C", "C", "C", "C", "C", "C", "C", "C", "C", "C", "C", "C", "C", "C", "H", "H", "H", "H", "H", "H", "H", "H", "H", "H", "H", "H", "Nb", "Nb", "Nb", "Nb", "Ir", "Ir", "Nb", "Nb", "Ir", "Ir", "Nb", "Nb", "Nb", "Nb", "Nb", "Nb", "Ir", "Ir", "Nb", "Nb", "Nb", "Nb", "Nb", "Nb", "Ir", "Ir", "Nb", "Nb", "Nb", "Nb", "Nb", "Nb", "Ir", "Ir", "Nb", "Nb", "Nb", "Nb", "Nb", "Nb"], "cartesian_positions_angstrom": [[2.093, 6.71, -15.348], [4.595, 1.395, -15.347], [4.592, 6.711, -15.346], [2.094, 1.393, -15.348], [3.34, 4.059, -15.358], [3.341, 9.395, -15.31], [0.83, 9.389, -13.885], [0.823, 4.046, -13.867], [0.825, 6.791, -13.02], [0.82, 1.284, -13.014], [3.322, 2.761, -12.901], [3.351, 8.043, -12.884], [3.339, 0.08, -12.882], [3.345, 5.372, -12.879], [1.238, 1.205, -10.343], [3.786, 4.76, -10.345], [2.516, 3.246, -10.342], [2.51, 10.366, -10.332], [0.026, 6.81, -10.338], [3.792, 8.317, -10.337], [1.255, 8.325, -10.335], [1.265, 4.775, -10.343], [0.012, 10.358, -10.333], [5.042, 3.245, -10.332], [3.799, 1.196, -10.323], [2.499, 6.814, -10.32], [1.255, 1.797, -9.415], [3.785, 5.365, -9.412], [2.516, 2.644, -9.411], [0.01, 6.214, -9.414], [2.52, 9.767, -9.4], [5.039, 2.656, -9.406], [1.265, 5.356, -9.414], [1.262, 8.915, -9.411], [2.523, 6.206, -9.402], [5.04, 9.768, -9.408], [3.78, 8.92, -9.402], [3.781, 1.803, -9.399], [1.261, 0.884, -8.184], [3.781, 4.448, -8.184], [5.041, 7.123, -8.182], [2.521, 3.566, -8.186], [3.78, 8.001, -8.179], [2.522, 0.006, -8.178], [1.261, 4.447, -8.183], [1.263, 8.005, -8.18], [2.52, 7.122, -8.179], [5.039, -0.0, -8.182], [5.039, 3.565, -8.178], [3.782, 0.885, -8.178], [1.259, 1.777, -6.925], [2.517, 2.667, -6.927], [3.778, 5.344, -6.924], [2.52, 6.234, -6.917], [5.036, 9.79, -6.921], [2.518, 9.79, -6.92], [3.777, 8.901, -6.923], [1.26, 8.9, -6.924], [5.038, 6.232, -6.921], [1.262, 5.341, -6.925], [5.036, 2.667, -6.922], [3.776, 1.779, -6.92], [2.519, 3.56, -5.668], [5.04, 3.56, -5.664], [3.779, 4.449, -5.667], [1.262, 4.453, -5.665], [3.78, 8.013, -5.663], [2.515, 10.683, -5.662], [5.034, -0.001, -5.664], [1.258, 8.015, -5.662], [1.256, 0.891, -5.663], [3.775, 0.887, -5.664], [2.518, 7.128, -5.662], [5.038, 7.122, -5.661], [2.518, 2.672, -4.406], [5.034, 2.67, -4.405], [3.776, 8.903, -4.403], [3.777, 5.34, -4.406], [5.036, 6.229, -4.404], [5.034, 9.793, -4.405], [1.259, 1.782, -4.404], [3.776, 1.779, -4.407], [2.521, 6.234, -4.406], [1.258, 8.905, -4.403], [1.262, 5.343, -4.405], [2.518, 9.793, -4.405], [0.0, 7.121, -3.147], [3.777, 4.451, -3.147], [0.0, 0.0, -3.147], [3.777, 8.011, -3.147], [0.0, 3.561, -3.147], [3.777, 0.89, -3.147], [2.518, 7.121, -3.147], [1.259, 4.451, -3.147], [2.518, 0.0, -3.147], [1.259, 8.011, -3.147], [2.518, 3.561, -3.147], [1.259, 0.89, -3.147], [1.259, 8.902, -1.888], [0.0, 6.231, -1.888], [1.259, 1.78, -1.888], [0.0, 9.792, -1.888], [1.259, 5.341, -1.888], [0.0, 2.67, -1.888], [3.777, 8.902, -1.888], [2.518, 6.231, -1.888], [3.777, 1.78, -1.888], [2.518, 9.792, -1.888], [3.777, 5.341, -1.888], [2.518, 2.67, -1.888], [2.518, 0.0, -0.629], [1.259, 8.011, -0.629], [2.518, 3.561, -0.629], [1.259, 0.89, -0.629], [2.518, 7.121, -0.629], [1.259, 4.451, -0.629], [0.0, 0.0, -0.629], [3.777, 8.011, -0.629], [0.0, 3.561, -0.629], [3.777, 0.89, -0.629], [0.0, 7.121, -0.629], [3.777, 4.451, -0.629], [3.777, 1.78, 0.629], [2.518, 9.792, 0.629], [3.777, 5.341, 0.629], [2.518, 2.67, 0.629], [3.777, 8.902, 0.629], [2.518, 6.231, 0.629], [1.259, 1.78, 0.629], [0.0, 9.792, 0.629], [1.259, 5.341, 0.629], [0.0, 2.67, 0.629], [1.259, 8.902, 0.629], [0.0, 6.231, 0.629], [0.0, 3.561, 1.888], [3.777, 0.89, 1.888], [0.0, 7.121, 1.888], [3.777, 4.451, 1.888], [0.0, 0.0, 1.888], [3.777, 8.011, 1.888], [2.518, 3.561, 1.888], [1.259, 0.89, 1.888], [2.518, 7.121, 1.888], [1.259, 4.451, 1.888], [2.518, 0.0, 1.888], [1.259, 8.011, 1.888], [1.259, 5.341, 3.147], [0.0, 2.67, 3.147], [1.259, 8.902, 3.147], [0.0, 6.231, 3.147], [1.259, 1.78, 3.147], [0.0, 9.792, 3.147], [3.777, 5.341, 3.147], [2.518, 2.67, 3.147], [3.777, 8.902, 3.147], [2.518, 6.231, 3.147], [3.777, 1.78, 3.147], [2.518, 9.792, 3.147], [2.517, 3.561, 4.407], [1.258, 0.888, 4.402], [3.777, 8.012, 4.406], [2.518, 0.002, 4.404], [5.035, 3.56, 4.407], [1.26, 8.011, 4.404], [-0.0, -0.0, 4.404], [1.258, 4.451, 4.407], [2.519, 7.121, 4.405], [3.776, 4.452, 4.407], [3.777, 0.889, 4.403], [0.0, 7.122, 4.405], [1.259, 8.904, 5.66], [2.517, 2.666, 5.663], [2.518, 9.792, 5.661], [-0.001, 9.792, 5.662], [5.034, 2.666, 5.665], [3.776, 8.902, 5.663], [1.258, 1.776, 5.662], [1.258, 5.344, 5.665], [2.518, 6.233, 5.666], [3.777, 5.342, 5.667], [3.775, 1.774, 5.666], [5.034, 6.234, 5.667], [1.258, 8.018, 6.922], [3.776, 8.015, 6.924], [1.258, 4.452, 6.925], [2.516, 3.559, 6.919], [3.776, 4.448, 6.924], [5.036, 3.559, 6.924], [5.035, 10.682, 6.92], [2.516, 7.128, 6.922], [1.258, 0.891, 6.924], [2.517, 10.683, 6.92], [5.036, 7.128, 6.923], [3.777, 0.888, 6.93], [3.776, 5.349, 8.178], [1.259, 8.906, 8.184], [0.0, 9.789, 8.179], [1.261, 5.35, 8.183], [0.0, 6.228, 8.18], [2.519, 6.232, 8.177], [1.259, 1.79, 8.181], [2.518, 2.671, 8.182], [2.516, 9.791, 8.181], [3.776, 8.911, 8.183], [-0.001, 2.67, 8.188], [3.775, 1.789, 8.187], [0.004, 0.019, 9.404], [3.774, 4.432, 9.398], [1.259, 0.875, 9.405], [0.002, 7.144, 9.404], [2.518, 7.139, 9.41], [2.516, 3.583, 9.41], [3.778, 7.989, 9.403], [1.262, 4.438, 9.414], [3.777, 0.862, 9.41], [0.001, 3.591, 9.415], [1.259, 7.994, 9.412], [2.512, 0.018, 9.415], [0.029, 10.093, 10.324], [3.753, 5.042, 10.317], [1.259, 1.46, 10.331], [2.516, 2.994, 10.334], [2.51, 6.554, 10.338], [1.275, 5.033, 10.341], [0.012, 6.545, 10.34], [3.769, 8.592, 10.336], [1.266, 8.582, 10.338], [2.499, 10.105, 10.342], [3.777, 1.466, 10.344], [0.004, 2.985, 10.347], [4.353, 0.902, 12.846], [4.395, 3.539, 12.848], [4.365, 8.91, 12.85], [4.389, 6.214, 12.856], [1.835, 10.18, 12.968], [1.866, 4.937, 12.969], [1.867, 2.214, 13.828], [1.869, 7.556, 13.842], [4.381, 7.557, 15.284], [4.381, 2.215, 15.302], [3.134, 10.233, 15.302], [0.596, 4.878, 15.303], [3.132, 4.876, 15.306], [0.598, 10.235, 15.305], [1.861, 2.216, 16.507], [1.862, 7.557, 16.513], [1.859, 10.227, 17.845], [1.86, 4.881, 17.845], [4.379, 3.553, 17.849], [4.378, 8.893, 17.844], [4.376, 0.883, 17.846], [4.378, 6.225, 17.842], [1.86, 2.218, 19.09], [1.86, 7.559, 19.091], [4.376, 2.214, 20.404], [4.377, 7.555, 20.407], [3.123, 10.227, 20.407], [3.123, 4.89, 20.407], [0.598, 10.229, 20.408], [0.598, 4.892, 20.408], [1.858, 2.218, 21.725], [1.858, 7.559, 21.73], [1.857, 10.23, 22.964], [1.857, 4.88, 22.965], [4.376, 3.554, 22.961], [4.376, 8.892, 22.971], [4.374, 0.883, 22.967], [4.374, 6.227, 22.976], [1.856, 2.214, 24.307], [1.856, 7.556, 24.3]]}, "structure_relaxed_in_r2scan": {"lattice_angstrom": [[5.035, 0.0, 0.0], [0.0, 10.682, 0.0], [1.041, -1.84, 41.115]], "species": ["Nb", "Nb", "Nb", "Nb", "Ir", "Ir", "Nb", "Nb", "Ir", "Ir", "Nb", "Nb", "Nb", "Nb", "H", "H", "H", "H", "H", "H", "H", "H", "H", "H", "H", "H", "C", "C", "C", "C", "C", "C", "C", "C", "C", "C", "C", "C", "C", "C", "C", "C", "C", "C", "C", "C", "C", "C", "C", "C", "C", "C", "C", "C", "C", "C", "C", "C", "C", "C", "C", "C", "C", "C", "C", "C", "C", "C", "C", "C", "C", "C", "C", "C", "C", "C", "C", "C", "C", "C", "C", "C", "C", "C", "C", "C", "C", "C", "C", "C", "C", "C", "C", "C", "C", "C", "C", "C", "C", "C", "C", "C", "C", "C", "C", "C", "C", "C", "C", "C", "C", "C", "C", "C", "C", "C", "C", "C", "C", "C", "C", "C", "C", "C", "C", "C", "C", "C", "C", "C", "C", "C", "C", "C", "C", "C", "C", "C", "C", "C", "C", "C", "C", "C", "C", "C", "C", "C", "C", "C", "C", "C", "C", "C", "C", "C", "C", "C", "C", "C", "C", "C", "C", "C", "C", "C", "C", "C", "C", "C", "C", "C", "C", "C", "C", "C", "C", "C", "C", "C", "C", "C", "C", "C", "C", "C", "C", "C", "C", "C", "C", "C", "C", "C", "C", "C", "C", "C", "C", "C", "C", "C", "C", "C", "C", "C", "C", "C", "C", "C", "C", "C", "C", "C", "C", "C", "C", "C", "H", "H", "H", "H", "H", "H", "H", "H", "H", "H", "H", "H", "Nb", "Nb", "Nb", "Nb", "Ir", "Ir", "Nb", "Nb", "Ir", "Ir", "Nb", "Nb", "Nb", "Nb", "Nb", "Nb", "Ir", "Ir", "Nb", "Nb", "Nb", "Nb", "Nb", "Nb", "Ir", "Ir", "Nb", "Nb", "Nb", "Nb", "Nb", "Nb", "Ir", "Ir", "Nb", "Nb", "Nb", "Nb", "Nb", "Nb"], "cartesian_positions_angstrom": [[2.077, 6.721, -15.551], [4.59, 1.387, -15.549], [4.588, 6.72, -15.549], [2.079, 1.387, -15.549], [3.332, 4.048, -15.426], [3.334, 9.391, -15.426], [0.816, 9.41, -14.027], [0.815, 4.07, -14.022], [0.821, 6.812, -13.191], [0.816, 1.436, -13.192], [3.333, 2.674, -13.007], [3.336, 8.001, -13.021], [3.333, 0.11, -13.031], [3.335, 5.431, -13.023], [1.249, 1.218, -10.34], [3.783, 4.778, -10.344], [2.492, 3.243, -10.343], [2.493, 10.365, -10.341], [0.013, 6.8, -10.336], [3.78, 8.328, -10.337], [1.246, 8.328, -10.34], [1.248, 4.776, -10.341], [0.008, 10.359, -10.338], [5.043, 3.243, -10.34], [3.788, 1.22, -10.336], [2.491, 6.803, -10.337], [1.253, 1.798, -9.412], [3.772, 5.372, -9.412], [2.511, 2.65, -9.414], [-0.001, 6.217, -9.41], [2.508, 9.772, -9.413], [5.035, 2.658, -9.414], [1.252, 5.357, -9.414], [1.252, 8.913, -9.416], [2.507, 6.215, -9.411], [5.034, 9.774, -9.412], [3.771, 8.926, -9.409], [3.776, 1.807, -9.406], [1.256, 0.886, -8.185], [3.773, 4.448, -8.19], [5.031, 7.122, -8.18], [2.515, 3.564, -8.187], [3.774, 8.007, -8.183], [2.513, 0.0, -8.181], [1.255, 4.446, -8.186], [1.253, 8.007, -8.183], [2.513, 7.126, -8.183], [5.032, 0.003, -8.182], [5.031, 3.563, -8.182], [3.772, 0.885, -8.185], [1.257, 1.778, -6.925], [2.514, 2.67, -6.923], [3.772, 5.34, -6.925], [2.515, 6.232, -6.922], [5.032, 9.791, -6.922], [2.514, 9.788, -6.919], [3.774, 8.9, -6.919], [1.254, 8.9, -6.923], [5.032, 6.228, -6.922], [1.257, 5.338, -6.924], [5.034, 2.671, -6.92], [3.774, 1.781, -6.924], [2.518, 3.559, -5.665], [5.034, 3.56, -5.662], [3.775, 4.451, -5.666], [1.259, 4.449, -5.666], [3.776, 8.008, -5.662], [2.517, 10.683, -5.664], [5.032, -0.001, -5.664], [1.255, 8.01, -5.665], [1.256, 0.89, -5.667], [3.775, 0.892, -5.665], [2.515, 7.12, -5.663], [5.033, 7.116, -5.664], [2.516, 2.669, -4.406], [5.035, 2.669, -4.404], [3.774, 8.902, -4.406], [3.775, 5.341, -4.407], [5.036, 6.228, -4.404], [5.034, 9.791, -4.405], [1.258, 1.778, -4.407], [3.775, 1.78, -4.406], [2.516, 6.23, -4.405], [1.258, 8.9, -4.406], [1.259, 5.338, -4.407], [2.515, 9.792, -4.406], [0.0, 7.121, -3.147], [3.777, 4.451, -3.147], [0.0, 0.0, -3.147], [3.777, 8.011, -3.147], [0.0, 3.561, -3.147], [3.777, 0.89, -3.147], [2.518, 7.121, -3.147], [1.259, 4.451, -3.147], [2.518, 0.0, -3.147], [1.259, 8.011, -3.147], [2.518, 3.561, -3.147], [1.259, 0.89, -3.147], [1.259, 8.902, -1.888], [0.0, 6.231, -1.888], [1.259, 1.78, -1.888], [0.0, 9.792, -1.888], [1.259, 5.341, -1.888], [0.0, 2.67, -1.888], [3.777, 8.902, -1.888], [2.518, 6.231, -1.888], [3.777, 1.78, -1.888], [2.518, 9.792, -1.888], [3.777, 5.341, -1.888], [2.518, 2.67, -1.888], [2.518, 0.0, -0.629], [1.259, 8.011, -0.629], [2.518, 3.561, -0.629], [1.259, 0.89, -0.629], [2.518, 7.121, -0.629], [1.259, 4.451, -0.629], [0.0, 0.0, -0.629], [3.777, 8.011, -0.629], [0.0, 3.561, -0.629], [3.777, 0.89, -0.629], [0.0, 7.121, -0.629], [3.777, 4.451, -0.629], [3.777, 1.78, 0.629], [2.518, 9.792, 0.629], [3.777, 5.341, 0.629], [2.518, 2.67, 0.629], [3.777, 8.902, 0.629], [2.518, 6.231, 0.629], [1.259, 1.78, 0.629], [0.0, 9.792, 0.629], [1.259, 5.341, 0.629], [0.0, 2.67, 0.629], [1.259, 8.902, 0.629], [0.0, 6.231, 0.629], [0.0, 3.561, 1.888], [3.777, 0.89, 1.888], [0.0, 7.121, 1.888], [3.777, 4.451, 1.888], [0.0, 0.0, 1.888], [3.777, 8.011, 1.888], [2.518, 3.561, 1.888], [1.259, 0.89, 1.888], [2.518, 7.121, 1.888], [1.259, 4.451, 1.888], [2.518, 0.0, 1.888], [1.259, 8.011, 1.888], [1.259, 5.341, 3.147], [0.0, 2.67, 3.147], [1.259, 8.902, 3.147], [0.0, 6.231, 3.147], [1.259, 1.78, 3.147], [0.0, 9.792, 3.147], [3.777, 5.341, 3.147], [2.518, 2.67, 3.147], [3.777, 8.902, 3.147], [2.518, 6.231, 3.147], [3.777, 1.78, 3.147], [2.518, 9.792, 3.147], [2.519, 3.562, 4.405], [1.259, 0.889, 4.405], [3.776, 8.013, 4.407], [2.518, -0.001, 4.406], [5.034, 3.561, 4.407], [1.259, 8.013, 4.406], [-0.001, -0.0, 4.406], [1.258, 4.449, 4.404], [2.518, 7.122, 4.404], [3.777, 4.453, 4.406], [3.776, 0.891, 4.407], [0.0, 7.122, 4.406], [1.258, 8.902, 5.665], [2.517, 2.67, 5.661], [2.517, 9.792, 5.665], [-0.002, 9.791, 5.663], [5.036, 2.669, 5.664], [3.775, 8.901, 5.667], [1.259, 1.78, 5.662], [1.26, 5.338, 5.663], [2.517, 6.232, 5.662], [3.776, 5.342, 5.665], [3.776, 1.782, 5.665], [5.037, 6.229, 5.663], [1.258, 8.01, 6.921], [3.775, 8.009, 6.923], [1.259, 4.451, 6.922], [2.518, 3.561, 6.917], [3.777, 4.452, 6.923], [5.036, 3.562, 6.92], [5.034, 10.68, 6.921], [2.517, 7.119, 6.921], [1.257, 0.89, 6.919], [2.516, 10.682, 6.922], [5.035, 7.121, 6.919], [3.776, 0.888, 6.921], [3.777, 5.346, 8.184], [1.258, 8.904, 8.18], [-0.002, 9.788, 8.184], [1.259, 5.347, 8.18], [0.0, 6.232, 8.184], [2.518, 6.23, 8.183], [1.258, 1.784, 8.18], [2.518, 2.666, 8.177], [2.516, 9.788, 8.181], [3.775, 8.904, 8.185], [-0.001, 2.666, 8.182], [3.776, 1.783, 8.185], [0.0, 0.021, 9.408], [3.776, 4.425, 9.404], [1.258, 0.876, 9.409], [0.002, 7.145, 9.414], [2.514, 7.138, 9.416], [2.517, 3.573, 9.408], [3.774, 7.99, 9.414], [1.264, 4.433, 9.405], [3.772, 0.864, 9.41], [0.005, 3.582, 9.409], [1.26, 7.999, 9.415], [2.511, 0.016, 9.408], [0.019, 10.114, 10.338], [3.756, 5.014, 10.334], [1.262, 1.457, 10.337], [2.509, 2.993, 10.335], [2.507, 6.554, 10.342], [1.271, 5.014, 10.333], [0.02, 6.548, 10.342], [3.756, 8.588, 10.342], [1.266, 8.584, 10.34], [2.501, 10.117, 10.335], [3.756, 1.465, 10.339], [0.02, 2.981, 10.337], [4.379, 0.842, 12.94], [4.376, 3.597, 12.94], [4.378, 8.955, 12.953], [4.376, 6.165, 12.949], [1.866, 10.219, 13.123], [1.862, 4.918, 13.123], [1.856, 2.217, 13.947], [1.855, 7.559, 13.952], [4.372, 7.554, 15.347], [4.371, 2.213, 15.348], [3.119, 10.23, 15.475], [0.59, 4.88, 15.473], [3.115, 4.881, 15.475], [0.594, 10.23, 15.474], [1.856, 2.216, 16.642], [1.856, 7.556, 16.645], [1.857, 10.227, 17.993], [1.856, 4.886, 17.992], [4.374, 3.548, 17.953], [4.374, 8.887, 17.954], [4.374, 0.883, 17.953], [4.374, 6.226, 17.954], [1.856, 2.216, 19.208], [1.856, 7.555, 19.21], [4.374, 2.216, 20.517], [4.374, 7.558, 20.517], [3.115, 10.226, 20.517], [3.114, 4.886, 20.517], [0.599, 10.226, 20.517], [0.598, 4.885, 20.517], [1.857, 2.213, 21.826], [1.857, 7.555, 21.824], [1.857, 10.226, 23.043], [1.857, 4.885, 23.042], [4.375, 3.547, 23.082], [4.374, 8.887, 23.081], [4.375, 0.882, 23.081], [4.375, 6.225, 23.081], [1.857, 2.218, 24.392], [1.857, 7.558, 24.389]]}}, {"contact_face": "(110)", "contact_strains_percent": [-2.2, -2.2], "area_angstrom2": 35.9, "formula": "C120H16Ir8Nb18", "electron_barrier_eV": 4.85, "hole_barrier_eV": 0.45, "interface_energy_J_per_m2": 1.81, "rough_electron_barriers_at_the_semiconductors_upper_and_lower_faces_from_the_field_in_its_middle_eV": [4.79, 4.9], "k_mesh": [6, 4, 1], "largest_force_eV_per_angstrom": 0.256, "relaxation_settled": true, "thickest_mixed_layer_angstrom": 0.0, "contact_atoms": 26, "contact_atoms_over_3.6_angstrom_from_the_semiconductors": 26, "structure_from_the_learned_potential": {"lattice_angstrom": [[5.035, 0.0, 0.0], [0.0, 7.121, 0.0], [-0.005, -0.02, 35.116]], "species": ["Nb", "Nb", "Nb", "Nb", "Nb", "Nb", "Ir", "Ir", "H", "H", "H", "H", "H", "H", "H", "H", "C", "C", "C", "C", "C", "C", "C", "C", "C", "C", "C", "C", "C", "C", "C", "C", "C", "C", "C", "C", "C", "C", "C", "C", "C", "C", "C", "C", "C", "C", "C", "C", "C", "C", "C", "C", "C", "C", "C", "C", "C", "C", "C", "C", "C", "C", "C", "C", "C", "C", "C", "C", "C", "C", "C", "C", "C", "C", "C", "C", "C", "C", "C", "C", "C", "C", "C", "C", "C", "C", "C", "C", "C", "C", "C", "C", "C", "C", "C", "C", "C", "C", "C", "C", "C", "C", "C", "C", "C", "C", "C", "C", "C", "C", "C", "C", "C", "C", "C", "C", "C", "C", "C", "C", "C", "C", "C", "C", "C", "C", "C", "C", "C", "C", "C", "C", "C", "C", "C", "C", "H", "H", "H", "H", "H", "H", "H", "H", "Ir", "Ir", "Nb", "Nb", "Nb", "Nb", "Nb", "Nb", "Ir", "Ir", "Nb", "Nb", "Nb", "Nb", "Nb", "Nb", "Ir", "Ir"], "cartesian_positions_angstrom": [[5.035, 5.62, -14.158], [2.518, 3.992, -14.156], [1.256, 1.243, -13.301], [3.774, 1.244, -13.298], [5.042, 3.835, -12.186], [2.524, 5.785, -12.187], [2.529, 3.119, -11.741], [5.046, 6.472, -11.72], [2.526, 3.002, -9.093], [-0.001, 6.543, -9.087], [3.773, 1.455, -9.082], [1.258, 5.027, -9.067], [1.271, 1.456, -9.08], [3.784, 5.028, -9.069], [2.518, 6.547, -9.081], [5.039, 3.002, -9.072], [3.772, 0.87, -8.156], [-0.004, 0.017, -8.156], [2.522, 3.584, -8.156], [1.256, 0.872, -8.154], [1.262, 4.436, -8.144], [3.781, 4.437, -8.147], [2.514, 0.016, -8.156], [5.039, 3.583, -8.143], [5.034, 6.227, -6.922], [2.517, 2.667, -6.927], [2.518, 6.23, -6.924], [3.775, 1.782, -6.925], [1.259, 5.347, -6.92], [1.258, 1.783, -6.922], [3.774, 5.345, -6.92], [-0.001, 2.665, -6.922], [5.034, -0.0, -5.661], [2.518, 3.561, -5.668], [2.518, 0.001, -5.666], [1.258, 0.89, -5.664], [3.776, 0.892, -5.665], [3.779, 4.451, -5.663], [1.259, 4.454, -5.662], [5.038, 3.557, -5.665], [2.514, 2.673, -4.409], [0.001, 6.228, -4.405], [3.773, 1.783, -4.407], [3.777, 5.341, -4.406], [1.257, 1.782, -4.406], [1.26, 5.342, -4.405], [2.519, 6.231, -4.408], [5.033, 2.67, -4.406], [0.0, 0.0, -3.147], [3.777, 4.451, -3.147], [0.0, 3.561, -3.147], [3.777, 0.89, -3.147], [2.518, 0.0, -3.147], [1.259, 4.451, -3.147], [2.518, 3.561, -3.147], [1.259, 0.89, -3.147], [1.259, 1.78, -1.888], [0.0, 6.231, -1.888], [1.259, 5.341, -1.888], [0.0, 2.67, -1.888], [3.777, 1.78, -1.888], [2.518, 6.231, -1.888], [3.777, 5.341, -1.888], [2.518, 2.67, -1.888], [2.518, 3.561, -0.629], [1.259, 0.89, -0.629], [2.518, 0.0, -0.629], [1.259, 4.451, -0.629], [0.0, 3.561, -0.629], [3.777, 0.89, -0.629], [0.0, 0.0, -0.629], [3.777, 4.451, -0.629], [3.777, 5.341, 0.629], [2.518, 2.67, 0.629], [3.777, 1.78, 0.629], [2.518, 6.231, 0.629], [1.259, 5.341, 0.629], [0.0, 2.67, 0.629], [1.259, 1.78, 0.629], [0.0, 6.231, 0.629], [0.0, 0.0, 1.888], [3.777, 4.451, 1.888], [0.0, 3.561, 1.888], [3.777, 0.89, 1.888], [2.518, 0.0, 1.888], [1.259, 4.451, 1.888], [2.518, 3.561, 1.888], [1.259, 0.89, 1.888], [1.259, 1.78, 3.147], [0.0, 6.231, 3.147], [1.259, 5.341, 3.147], [0.0, 2.67, 3.147], [3.777, 1.78, 3.147], [2.518, 6.231, 3.147], [3.777, 5.341, 3.147], [2.518, 2.67, 3.147], [5.035, 0.001, 4.405], [2.518, 3.564, 4.405], [2.517, -0.001, 4.408], [3.775, 0.887, 4.406], [3.777, 4.452, 4.407], [1.259, 0.888, 4.407], [-0.002, 3.563, 4.406], [1.257, 4.45, 4.404], [5.036, 6.233, 5.664], [2.518, 2.67, 5.66], [2.516, 6.229, 5.665], [3.777, 5.342, 5.663], [1.257, 1.782, 5.664], [3.776, 1.78, 5.66], [1.257, 5.339, 5.662], [5.033, 2.672, 5.663], [3.775, 4.454, 6.92], [5.034, 0.002, 6.921], [2.518, 3.56, 6.917], [2.517, 7.122, 6.922], [5.034, 3.561, 6.921], [1.258, 4.452, 6.922], [3.775, 0.895, 6.921], [1.258, 0.892, 6.921], [5.035, 6.23, 8.178], [3.777, 5.345, 8.18], [3.776, 1.787, 8.182], [1.258, 5.346, 8.181], [2.517, 2.668, 8.175], [1.257, 1.786, 8.178], [5.034, 2.67, 8.184], [2.518, 6.229, 8.184], [3.774, 4.434, 9.406], [1.26, 4.429, 9.402], [5.033, 0.016, 9.408], [3.776, 0.872, 9.407], [2.52, 3.577, 9.403], [5.032, 3.585, 9.411], [2.515, 0.023, 9.413], [1.254, 0.872, 9.408], [3.772, 5.025, 10.329], [1.264, 5.025, 10.322], [5.036, 6.544, 10.329], [2.521, 2.983, 10.324], [3.78, 1.468, 10.326], [1.25, 1.461, 10.331], [2.51, 6.552, 10.344], [5.029, 2.996, 10.342], [2.511, 6.473, 12.938], [-0.006, 3.094, 12.958], [-0.007, 5.766, 13.414], [2.511, 3.822, 13.414], [3.773, 1.224, 14.532], [1.255, 1.227, 14.531], [-0.006, 3.976, 15.384], [2.513, 5.598, 15.381], [2.511, 3.001, 16.326], [-0.007, 6.571, 16.331], [-0.006, 2.133, 17.237], [2.512, 0.315, 17.238], [1.255, 4.785, 18.17], [3.772, 4.783, 18.17], [-0.006, 0.317, 19.106], [2.513, 2.133, 19.107], [2.511, 6.569, 20.009], [-0.006, 3.001, 20.015]]}, "structure_relaxed_in_r2scan": {"lattice_angstrom": [[5.035, 0.0, 0.0], [0.0, 7.121, 0.0], [-0.011, 0.011, 35.262]], "species": ["Nb", "Nb", "Nb", "Nb", "Nb", "Nb", "Ir", "Ir", "H", "H", "H", "H", "H", "H", "H", "H", "C", "C", "C", "C", "C", "C", "C", "C", "C", "C", "C", "C", "C", "C", "C", "C", "C", "C", "C", "C", "C", "C", "C", "C", "C", "C", "C", "C", "C", "C", "C", "C", "C", "C", "C", "C", "C", "C", "C", "C", "C", "C", "C", "C", "C", "C", "C", "C", "C", "C", "C", "C", "C", "C", "C", "C", "C", "C", "C", "C", "C", "C", "C", "C", "C", "C", "C", "C", "C", "C", "C", "C", "C", "C", "C", "C", "C", "C", "C", "C", "C", "C", "C", "C", "C", "C", "C", "C", "C", "C", "C", "C", "C", "C", "C", "C", "C", "C", "C", "C", "C", "C", "C", "C", "C", "C", "C", "C", "C", "C", "C", "C", "C", "C", "C", "C", "C", "C", "C", "C", "H", "H", "H", "H", "H", "H", "H", "H", "Ir", "Ir", "Nb", "Nb", "Nb", "Nb", "Nb", "Nb", "Ir", "Ir", "Nb", "Nb", "Nb", "Nb", "Nb", "Nb", "Ir", "Ir"], "cartesian_positions_angstrom": [[5.042, 5.529, -14.214], [2.525, 3.918, -14.212], [1.264, 1.163, -13.35], [3.781, 1.164, -13.349], [5.043, 3.742, -12.214], [2.525, 5.71, -12.214], [2.526, 3.074, -11.788], [5.043, 6.361, -11.785], [2.521, 2.992, -9.081], [-0.002, 6.549, -9.082], [3.775, 1.458, -9.08], [1.27, 5.019, -9.072], [1.253, 1.458, -9.079], [3.778, 5.018, -9.074], [2.517, 6.55, -9.083], [5.038, 2.985, -9.079], [3.776, 0.869, -8.161], [-0.002, 0.017, -8.154], [2.522, 3.582, -8.153], [1.255, 0.87, -8.16], [1.264, 4.431, -8.151], [3.78, 4.43, -8.153], [2.515, 0.018, -8.16], [5.04, 3.577, -8.157], [5.042, 6.226, -6.926], [2.509, 2.662, -6.932], [2.524, 6.229, -6.929], [3.767, 1.779, -6.929], [1.266, 5.344, -6.922], [1.25, 1.78, -6.928], [3.782, 5.343, -6.925], [-0.01, 2.663, -6.927], [5.036, 0.0, -5.664], [2.521, 3.558, -5.669], [2.519, -0.002, -5.664], [1.261, 0.89, -5.664], [3.777, 0.891, -5.664], [3.778, 4.45, -5.663], [1.262, 4.448, -5.661], [5.037, 3.56, -5.664], [2.516, 2.673, -4.407], [0.002, 6.231, -4.405], [3.774, 1.781, -4.405], [3.779, 5.341, -4.406], [1.258, 1.78, -4.406], [1.26, 5.341, -4.405], [2.519, 6.23, -4.404], [5.034, 2.671, -4.405], [0.0, 0.0, -3.147], [3.777, 4.451, -3.147], [0.0, 3.561, -3.147], [3.777, 0.89, -3.147], [2.518, 0.0, -3.147], [1.259, 4.451, -3.147], [2.518, 3.561, -3.147], [1.259, 0.89, -3.147], [1.259, 1.78, -1.888], [0.0, 6.231, -1.888], [1.259, 5.341, -1.888], [0.0, 2.67, -1.888], [3.777, 1.78, -1.888], [2.518, 6.231, -1.888], [3.777, 5.341, -1.888], [2.518, 2.67, -1.888], [2.518, 3.561, -0.629], [1.259, 0.89, -0.629], [2.518, 0.0, -0.629], [1.259, 4.451, -0.629], [0.0, 3.561, -0.629], [3.777, 0.89, -0.629], [0.0, 0.0, -0.629], [3.777, 4.451, -0.629], [3.777, 5.341, 0.629], [2.518, 2.67, 0.629], [3.777, 1.78, 0.629], [2.518, 6.231, 0.629], [1.259, 5.341, 0.629], [0.0, 2.67, 0.629], [1.259, 1.78, 0.629], [0.0, 6.231, 0.629], [0.0, 0.0, 1.888], [3.777, 4.451, 1.888], [0.0, 3.561, 1.888], [3.777, 0.89, 1.888], [2.518, 0.0, 1.888], [1.259, 4.451, 1.888], [2.518, 3.561, 1.888], [1.259, 0.89, 1.888], [1.259, 1.78, 3.147], [0.0, 6.231, 3.147], [1.259, 5.341, 3.147], [0.0, 2.67, 3.147], [3.777, 1.78, 3.147], [2.518, 6.231, 3.147], [3.777, 5.341, 3.147], [2.518, 2.67, 3.147], [5.037, 0.0, 4.406], [2.518, 3.563, 4.404], [2.52, -0.001, 4.405], [3.778, 0.892, 4.406], [3.778, 4.452, 4.406], [1.261, 0.892, 4.407], [0.001, 3.562, 4.404], [1.259, 4.452, 4.406], [5.037, 6.233, 5.666], [2.515, 2.674, 5.663], [2.521, 6.234, 5.667], [3.779, 5.342, 5.664], [1.257, 1.784, 5.664], [3.774, 1.785, 5.663], [1.261, 5.344, 5.664], [5.034, 2.673, 5.663], [3.778, 4.449, 6.92], [5.034, -0.0, 6.926], [2.518, 3.56, 6.924], [2.519, 7.121, 6.927], [5.037, 3.559, 6.924], [1.259, 4.451, 6.919], [3.776, 0.89, 6.918], [1.259, 0.888, 6.919], [5.039, 6.227, 8.187], [3.781, 5.342, 8.182], [3.776, 1.78, 8.182], [1.262, 5.343, 8.181], [2.517, 2.663, 8.186], [1.258, 1.78, 8.181], [5.034, 2.662, 8.186], [2.522, 6.224, 8.188], [3.78, 4.433, 9.411], [1.259, 4.436, 9.412], [5.034, 0.025, 9.413], [3.774, 0.877, 9.42], [2.518, 3.583, 9.412], [5.039, 3.582, 9.408], [2.516, 0.023, 9.411], [1.259, 0.875, 9.417], [3.782, 5.019, 10.333], [1.257, 5.022, 10.334], [5.034, 6.559, 10.338], [2.517, 2.995, 10.337], [3.771, 1.463, 10.34], [1.26, 1.461, 10.338], [2.516, 6.553, 10.34], [5.039, 2.999, 10.342], [2.512, 6.368, 13.015], [-0.006, 3.083, 13.018], [-0.005, 5.721, 13.446], [2.512, 3.748, 13.446], [3.773, 1.172, 14.578], [1.255, 1.172, 14.578], [-0.005, 3.927, 15.441], [2.513, 5.539, 15.444], [2.513, 2.938, 16.388], [-0.004, 6.53, 16.386], [-0.005, 2.077, 17.298], [2.513, 0.271, 17.3], [1.254, 4.734, 18.246], [3.772, 4.735, 18.246], [-0.004, 0.271, 19.191], [2.514, 2.078, 19.191], [2.514, 6.532, 20.104], [-0.004, 2.938, 20.102]]}}], "notes_on_the_results": {"notes": ["at hole barriers under 0.59 eV the Fermi level is inside r²SCAN's own valence band, whose holes may hold the barrier up", "the search could add or remove atoms at the chemical potentials given, as if from a reservoir, and the interface energy includes what that gained; had the two crystals been their only source, with pure elements left over, the same cells would give 2.04 J/m², or less if those elements reacted in turn"]}, "run_times": ["structure search with the learned potential PET-MAD, 3 runs (162 to 270 atoms): 1,271 to 2,690 s each on 16 vCPUs (AMD EPYC).", "r²SCAN relaxation in our DFT code, 3 runs (162 to 270 atoms): 305 to 809 s each on 16 vCPUs (AMD EPYC, Intel Xeon).", "r²SCAN single point in our DFT code, 3 runs (162 to 270 atoms): 526 to 4,071 s each on 16 vCPUs (AMD EPYC, Intel Xeon)."]}